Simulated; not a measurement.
{"formula": "LiCa2MnH6", "space_group": "Fm-3m", "property": "orbital make-up of the electronic states", "method": {"name": "r²SCAN, with Löwdin's projections of the states", "program": "our DFT code", "known_error": "In our tests on 61 crystals, our DFT code and VASP agreed within 0.05 eV on a centre and 1 point on a share nine times in ten, but another choice of orbitals often changes a share by 10 to 60% of itself, and typically moves a centre by 0.1 eV, or by 0.3 for an early metal's d and 0.7 for a metal's p."}, "notes": ["Our DFT code projects the states on free atoms' orbitals, made orthogonal by Löwdin's method, and our own script averages over energy, so counts and shares are approximate.", "A shell's centre is the mean energy of the middle 80% of its filled states, over all its element's atoms, and its marks are the means around their 10% and 90% points. Its count includes its share of the bonds, so a formally empty shell has one too.", "Energies are from the valence-band top, and states are counted down to −12 eV. A shell may have gaps between its marks, so its centre is a mean and needn't be a level. Weight in a distant band can pull a mark far out, and the centre too.", "The shares of the highest filled and the lowest empty state are means over any states that are degenerate with them. Those within 0.3 eV can differ, since a flatter band nearby can outweigh that state.", "The rest of the states lies in shells that aren't named, such as most elements' outer s, or in no orbital, as between the atoms. Most metals' empty p shells aren't projected on, so their neighbours' counts and shares take in part of that weight.", "The empty d shell of Ca is projected on for the shares, and not for the counts.", "The d shell of Ca is wide enough to take in part of the neighbours' states, so its weight in the filled states can be too high.", "The remaining notes are on the crystal's structure and ground state.", "The gap in r²SCAN is typically 20 to 30% too narrow, by our tests."], "structure": {"cell": {"a": 7.117}, "sites": [["Li", "4a", 0, 0, 0], ["Ca", "8c", 0.25, 0.25, 0.25], ["Mn", "4b", 0.5, 0.5, 0.5], ["H", "24e", 0.2634, 0, 0]], "relaxed_in": "r²SCAN", "starting_structure": "a calculated one from the Open Quantum Materials Database"}, "values": {"filled_shells": {"Mn 3d": {"electrons_per_atom": 6.4, "centre_eV": -0.54, "lower_mark_eV": -4.0, "upper_mark_eV": -0.1}, "H 1s": {"electrons_per_atom": 1.5, "centre_eV": -4.55, "lower_mark_eV": -6.6, "upper_mark_eV": -3.4}}, "shares_within_0.3_eV_of_the_valence_band_top_percent": {"Mn 3d": 88, "Ca 3d": 8, "H 1s": 1, "the rest": 4}, "shares_within_0.3_eV_of_the_conduction_band_bottom_percent": {"Mn 3d": 62, "Ca 3d": 24, "H 1s": 3, "the rest": 11}, "shares_of_the_highest_filled_state_percent": {"Mn 3d": 91, "Ca 3d": 8, "the rest": 2}, "shares_of_the_lowest_empty_state_percent": {"Mn 3d": 71, "Ca 3d": 16, "H 1s": 2, "the rest": 12}}, "ground_state": {"method": "r²SCAN", "program": "our DFT code", "energy_above_hull_meV_per_atom": 0, "magnetic_order": "none"}, "run_times": {"this_property": ["Our DFT code, r²SCAN single point with density of states, 2 runs (10 atoms, 6×6×6 k-mesh, 14×14×14 k-mesh for the density of states): 11 to 12 s each on 4 vCPUs (Intel Xeon).", "Of these, the runs added for the analysis of the shells (methods run: r²SCAN) used 48 vCPU-seconds.", "Of these, the runs added for the analysis of the band edges (methods run: r²SCAN) used 44 vCPU-seconds.", "A calculation may also rest on runs that weren't added for it."]}}